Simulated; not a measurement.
{"formula": "Ti3GeO7", "space_group": "P2_1/m", "property": "relaxed structure and formation energy", "method": {"name": "r²SCAN", "program": "dft", "known_error": "On oxides and halides in our tests, it missed measured formation enthalpies by 0.07 eV per atom and volumes by 1% on average. Its competing phases and elements may have used any of our builds. Put on one zero, their energies agreed within 0.13 meV per atom in nine of ten, but about one magnetic run in fifty ended in another state."}, "notes": ["A learned potential took the relaxation's first steps, and DFT finished it. No distortion of lower symmetry was looked for, except any that an order of spins or orbitals brings, so the crystal may be unstable against one.", "The hull is built from a list of measured and predicted phases of these elements, in the same method. Most of those were relaxed by a learned potential and then loosely by DFT, which in a few left the potential's cell as it was.", "In our tests the cohesive energies of 22 transition metals missed by 0.4 eV per atom on average, and a compound carries its elements' errors in proportion.", "A label such as Ti1 counts that element's sites, in the structure's order.", "The formation energy is relative to ω-Ti (lower in r²SCAN than its usual form), diamond Ge and O₂ molecules.", "Our list of phases has no other structure of this formula, so none was compared.", "The gap in r²SCAN is typically 20 to 30% too narrow, by our tests."], "values": {"formation_energy_eV_per_atom": -2.89, "energy_above_hull_meV_per_atom": 79, "cohesive_energy_eV_per_atom": 6.33, "band_gap_eV": 2.1, "gap_is_direct": false, "least_direct_gap_eV": 2.34, "density_g_per_cm3": 4.21, "volume_Å3_per_atom": 11.77, "magnetic_order": "none", "dimensions_of_bonding": 3, "is_polar": false, "nearest_neighbours_Å": {"Ti–O": 1.76, "Ge–O": 1.86}, "neighbours": {"Ti1, Ti2 and Ti3": "6 O at 1.76 to 2.26 Å [TiO₆ octahedron, uneven bonds, angles 76 to 107°]", "Ge": "5 O (1 at 1.86, 2 at 2.32 and 2 at 2.52 Å)", "O1, O2 and O7": "3 Ti at 1.89 to 2.14 Å", "O3": "3 Ge (1 at 1.86 and 2 at 2.32 Å) and 1 Ti at 2.04 Å", "O4": "2 Ti at 1.76 and 1.86 Å (168° apart)", "O5": "2 Ti at 1.84 and 1.96 Å (103° apart) and 2 Ge at 2.52 Å", "O6": "4 Ti (2 at 1.95, 1 at 2.12 and 1 at 2.26 Å)"}, "shortest_distances_of_other_pairs_Å": {"Ti–Ti": 2.98, "Ge–Ge": 3.17, "Ti–Ge": 3.49}, "lowest_mixture_of_other_formulas": [{"formula": "TiO2", "space_group": "I4_1/amd", "share_of_atoms": 0.818, "formation_energy_eV_per_atom": -3.326, "structure_is_from": "the Materials Project"}, {"formula": "GeO2", "space_group": "P4_2/mnm", "share_of_atoms": 0.136, "formation_energy_eV_per_atom": -1.818, "structure_is_from": "the Materials Project"}, {"formula": "Ge", "share_of_atoms": 0.045}], "energy_above_that_mixture_meV_per_atom": 79}, "structure": {"cell": {"a": 6.529, "b": 3.741, "c": 10.682, "beta": 96.98}, "sites": [["Ti", "2e", 0.0453, 0.25, 0.392], ["Ti", "2e", 0.1929, 0.25, 0.0641], ["Ti", "2e", 0.7415, 0.25, 0.1601], ["Ge", "2e", 0.488, 0.25, 0.619], ["O", "2e", 0.0672, 0.25, 0.2176], ["O", "2e", 0.2429, 0.25, 0.8803], ["O", "2e", 0.3527, 0.25, 0.4549], ["O", "2e", 0.4544, 0.25, 0.1271], ["O", "2e", 0.7485, 0.25, 0.3328], ["O", "2e", 0.8567, 0.25, 0.9825], ["O", "2e", 0.9612, 0.25, 0.5728]], "relaxed_in": "r²SCAN", "before_relaxation": {"source": "a guess, made by putting other elements into another crystal's structure, and relaxing or resizing it with learned potentials", "space_group": "P2_1/m", "cell": {"a": 6.54, "b": 3.745, "c": 10.629, "beta": 97.09}, "sites": [["Ti", "2e", 0.0499, 0.25, 0.394], ["Ti", "2e", 0.1935, 0.25, 0.0648], ["Ti", "2e", 0.7421, 0.25, 0.1602], ["Ge", "2e", 0.4713, 0.25, 0.6223], ["O", "2e", 0.0651, 0.25, 0.2174], ["O", "2e", 0.243, 0.25, 0.8789], ["O", "2e", 0.3471, 0.25, 0.4567], ["O", "2e", 0.454, 0.25, 0.1283], ["O", "2e", 0.7443, 0.25, 0.3341], ["O", "2e", 0.8553, 0.25, 0.982], ["O", "2e", 0.9702, 0.25, 0.5744]]}}, "notes_on_the_results": {"notes": ["Through its 6 O, Ti1 shares edges with 3 Ti, and corners with 3 Ti (Ti–O–Ti 157 to 159°) and 5 Ge. Through its 6 O, Ti2 shares edges with 5 Ti, and corners with 4 Ti (Ti–O–Ti 147 to 168°). Through its 6 O, Ti3 shares edges with 4 Ti, and corners with 3 Ti (Ti–O–Ti 153 to 168°) and 2 Ge. Through its 5 O, Ge shares edges with 4 Ge, and corners with 7 Ti.", "The TiO₂ in the mixture lies 14 meV per atom below its usual form, which is in space group P4_2/mnm (COD 9001681).", "No moments survive from a start with parallel spins.", "The band gap is indirect, from a point near k = (0.52, 0.45, −0.26) to the zone-boundary point k = (0.5, 0, −0.5). The least direct gap lies at Γ. Here k is in the reciprocal axes of the conventional cell."]}, "run_times": {"relaxation_and_ground_state": ["The learned potential PET-MAD, first guess at the structure, which DFT may not use (22 atoms): 12 s on 4 vCPUs (Intel Xeon).", "r²SCAN single point (22 atoms, 36 k-points, spin-polarised): 20 s on 4 vCPUs (AMD EPYC).", "r²SCAN single point (22 atoms, 150 k-points): 10 s on 16 vCPUs (AMD EPYC).", "r²SCAN relaxation (22 atoms, 36 k-points, 12 steps): 17 s on 16 vCPUs (AMD EPYC).", "r²SCAN single point with band energies, 2 runs (22 atoms, 36 k-points): 8 s (bands at 35 k-points) and 13 s (bands at 102 k-points) on 16 vCPUs (AMD EPYC).", "r²SCAN single point with band energies (22 atoms, 36 k-points, bands at 15 k-points): 14 s on 4 vCPUs (AMD EPYC).", "Together these used 16 vCPU-minutes."]}}